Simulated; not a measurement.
{"formula": "TiNbSnC", "space_group": "P-3m1", "property": "electric field gradients and quadrupole couplings", "method": {"name": "r²SCAN", "program": "dft", "known_error": "In our tests on 74 crystals, 83 quadrupole couplings of various elements lay typically 10% from the measured ones, and within 25% four times in five, though small ones can be far off."}, "notes": ["The gradients are for atoms at rest. Vzz is the tensor's principal value of largest size. A coupling is the size of eQVzz/h, for the isotope's tabulated quadrupole moment Q (Stone, IAEA, INDC(NDS)-0833, 2021). A site's number counts its element's sites in the structure's order.", "Spin–orbit coupling is left out, which can move the gradients at and beside Sn. In our tests it moved some heavy elements' by next to nothing, and Bi's in Bi₂Se₃ by over half."], "caution": "Some of these results are doubtful; see the notes after them.", "values": {"sites": {"Ti": {"Vzz_1e21_V_per_m2": 2.32, "asymmetry": 0.0, "isotope": "49Ti", "quadrupole_coupling_size_MHz": 13.8, "highest_NQR_line_MHz": 2.97}, "Nb": {"Vzz_1e21_V_per_m2": 2.26, "asymmetry": 0.0, "Vzz_axis": "along c", "isotope": "93Nb", "quadrupole_coupling_size_MHz": 17.5, "highest_NQR_line_MHz": 2.92}, "Sn": {"Vzz_1e21_V_per_m2": -27.7, "asymmetry": 0.0}, "C1": {"Vzz_1e21_V_per_m2": 0.11, "asymmetry": 0.0}, "C2": {"Vzz_1e21_V_per_m2": 0.13, "asymmetry": 0.0}}}, "structure": {"cell": {"a": 3.21, "c": 13.802}, "sites": [["Ti", "2d", "1/3", "2/3", 0.0796], ["Nb", "2d", "1/3", "2/3", 0.4153], ["Sn", "2d", "1/3", "2/3", 0.7539], ["C", "1a", 0, 0, 0], ["C", "1b", 0, 0, 0.5]], "relaxed_in": "r²SCAN", "starting_structure": "a calculated one from the Open Quantum Materials Database"}, "ground_state": {"method": "r²SCAN", "program": "dft", "energy_above_hull_meV_per_atom": 6, "magnetic_order": "none"}, "notes_on_the_results": {"notes": ["By Löwdin's projections, Nb's d orbitals hold 4.21 electrons, and dxy + dx²−y² − (dxz + dyz)/2 − dz² is −0.05, with z along the axis of Vzz. These counts move charge from anions to cations, so they compare only between sites with like neighbours, and to about 0.03 electron. A positive imbalance makes Vzz more positive, but uneven p orbitals, which aren't counted, often outweigh it.", "At Ti, Sn, C1 and C2, a coarser mesh of k-points may change the gradient by up to a quarter, or by 0.04 × 10²¹ V/m² where it is small."]}, "run_times": {"this_property": ["r²SCAN single point with electric field gradients, 2 runs (8 atoms): 8 s (1,800 k-points) and 14 s (3,528 k-points) on 16 vCPUs (Intel Xeon).", "r²SCAN single point (8 atoms, 900 k-points): 41 s on 4 vCPUs (Intel Xeon).", "Together these used 8.6 vCPU-minutes."]}}